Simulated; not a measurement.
{"formula": "Na2Mn2S3", "space_group": "C2/c", "property": "magnetic ground state among collinear orders", "method": {"name": "r²SCAN", "program": "dft", "known_error": "On insulators without a U in our tests, it told rightly whether a magnet has a net moment or is an antiferromagnet in 124 of 135, missed measured ordered moments by 0.4 μB on average, and gave an order to 9 of 22 that really have none. Its competing phases and elements may have used one too. Put on one zero, their energies agreed within 0.13 meV per atom in nine of ten, but about one magnetic run in fifty ended in another state."}, "notes": ["The moments are spins alone, and a site's is that within a sphere whose radius is about 0.4 of its atom's shortest bond.", "A label such as Mn1 counts that element's sites, in the structure's order."], "caution": "Some of these results are doubtful; see the notes after them.", "values": {"magnetic_order": "antiferromagnetic", "kind_of_order_is_decided_in_this_method": true, "net_moment_μB_per_formula_unit": 0.0, "site_moments_μB": {"Mn1": [4.03, -4.03], "Mn2": [4.07, -4.07]}, "list_of_orders": [{"order": "the ground state's order (spins opposed in all of the Mn1–Mn1 pairs at 3.09 Å, all of the Mn1–Mn2 pairs at 3.13 Å, all of the Mn2–Mn2 pairs at 3.99 Å and all of the Mn1–Mn1 pairs at 5.32 Å)", "energy_meV_per_magnetic_atom": -177}, {"order": "spins opposed in all of the Mn1–Mn1 pairs at 3.09 Å, all of the Mn1–Mn2 pairs at 3.13 Å, all of the Mn2–Mn2 pairs at 3.99 Å and none of the Mn1–Mn1 pairs at 5.32 Å", "energy_meV_per_magnetic_atom": -177}, {"order": "spins opposed in all of the Mn1–Mn1 pairs at 3.09 Å, all of the Mn1–Mn2 pairs at 3.13 Å, half of the Mn2–Mn2 pairs at 3.99 Å and none of the Mn1–Mn1 pairs at 5.32 Å", "energy_meV_per_magnetic_atom": -176}, {"order": "parallel spins", "energy_meV_per_magnetic_atom": 0}]}, "structure": {"cell": {"a": 14.79, "b": 13.172, "c": 6.804, "beta": 116.92}, "sites": [["Na", "4e", 0, 0.07, 0.25], ["Na", "4e", 0, 0.7824, 0.25], ["Na", "8f", 0.1002, 0.4144, 0.6293], ["Mn", "8f", 0.1878, 0.2386, 0.2627], ["Mn", "8f", 0.2121, 0.0758, 0.7937], ["S", "8f", 0.1129, 0.3841, 0.0494], ["S", "8f", 0.136, 0.2179, 0.5513], ["S", "8f", 0.1496, 0.0757, 0.0707]], "relaxed_in": "r²SCAN", "starting_structure": "a calculated one from the Materials Project"}, "ground_state": {"method": "r²SCAN", "program": "dft", "energy_above_hull_meV_per_atom": 0}, "notes_on_the_results": {"notes": ["By their coarse meshes of k-points, the list's energies can be several meV off.", "Spins are opposed in all of the Mn1–Mn1 pairs at 2.92 Å and in all of the Mn1–Mn2 pairs at 2.97 Å.", "This is the lowest state found from 54 collinear starts. The list's distances and energies, per Mn, are from rougher runs with fewer k-points, on the structure relaxed from parallel spins. With the two compared states relaxed and with the full k-points, this state lies 211 meV per Mn below parallel spins. The list leaves out further states, from −164 up.", "By our own fit to the orders' energies, the couplings compete. So a non-collinear order, which this search leaves out, may be lower.", "Without a U, the gap in r²SCAN of a compound with moments on an open d shell can be several times too narrow."]}}